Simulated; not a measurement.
{"formula": "ScHfNi2", "space_group": "Amm2", "property": "electric field gradients and quadrupole couplings", "method": {"name": "r²SCAN", "program": "our DFT code", "known_error": "In our tests on 74 crystals, 83 quadrupole couplings of various elements lay typically 10% from the measured ones, and within 25% four times in five, though small ones can be far off."}, "notes": ["The gradients are for atoms at rest. Vzz is the tensor's principal value of largest size. A coupling is the size of eQVzz/h, for the isotope's tabulated quadrupole moment Q (Stone, IAEA, INDC(NDS)-0833, 2021). A site's number counts its element's sites in the structure's order.", "Spin–orbit coupling is left out, which can move the gradients at and beside Hf. In our tests it moved some heavy elements' by next to nothing, and Bi's in Bi₂Se₃ by over half."], "caution": "Some of these results are doubtful; see the notes after them.", "values": {"sites": {"Sc": {"Vzz_1e21_V_per_m2": -0.89, "asymmetry": 0.69, "Vzz_axis": "along a", "isotope": "45Sc", "quadrupole_coupling_size_MHz": 4.75, "highest_NQR_line_MHz": 0.967}, "Hf": {"Vzz_1e21_V_per_m2": 4.04, "asymmetry": 0.32, "isotope": "177Hf", "quadrupole_coupling_size_MHz": 329, "highest_NQR_line_MHz": 69.8}, "Ni1": {"Vzz_1e21_V_per_m2": -4.37, "asymmetry": 0.28, "isotope": "61Ni", "quadrupole_coupling_size_MHz": 17.1, "highest_NQR_line_MHz": 8.67}, "Ni2": {"Vzz_1e21_V_per_m2": -4.04, "asymmetry": 0.07, "isotope": "61Ni", "quadrupole_coupling_size_MHz": 15.8, "highest_NQR_line_MHz": 7.92}}}, "structure": {"cell": {"a": 4.175, "b": 3.26, "c": 9.447}, "sites": [["Sc", "2a", 0, 0, 0], ["Hf", "2b", 0.5, 0, 0.2795], ["Ni", "2a", 0, 0, 0.7224], ["Ni", "2b", 0.5, 0, 0.5609]], "relaxed_in": "r²SCAN", "starting_structure": "a calculated one from the Alexandria database"}, "ground_state": {"method": "r²SCAN", "program": "our DFT code", "energy_above_hull_meV_per_atom": 15, "magnetic_order": "none"}, "notes_on_the_results": {"notes": ["The gradient at Ni1 and Ni2 is less sure than the known error says. In our repeats of gradients over 0.3 × 10²¹ V/m² that passed our other checks, our DFT code's and VASP's sizes differed by over a quarter at 17 of 48 sites of Ni and 12 of 44 of Ir, against 4% of all others.", "At Hf, Ni1 and Ni2, a coarser mesh of k-points may change the gradient by up to a quarter, or by 0.04 × 10²¹ V/m² where it is small.", "The remaining notes are on the crystal's structure and ground state.", "Learned potentials relaxed some other structures of this formula and put them higher, and DFT didn't calculate them, so one may still be lower."]}, "run_times": {"this_property": ["Our DFT code, r²SCAN single point with electric field gradients, 2 runs (4 atoms): 36 s (6,048 k-points) and 67 s (15,552 k-points) on 16 vCPUs (AMD EPYC)."]}}